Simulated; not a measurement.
{"formula": "YCl2", "space_group": "R3m", "property": "refractive index and optical absorption", "method": {"name": "r²SCAN+rVV10 by independent particles, moved to HSE06's gap, without excitons, local fields, phonons or spin–orbit coupling", "program": "dft", "known_error": "We have no test on magnets, and in our tests on 54 other crystals with direct gaps over 1.2 eV, it missed the refractive index measured below the gap by 3% on average."}, "notes": ["In a magnet one shift for all transitions is crude, and those within an ion's own shell, which colour many such crystals, are missing. Local fields would lower the index and the absorption most for light polarised perpendicular to its layers. In our tests on four layered semiconductors, that index less the one within the layers was 0.2 to 0.6 too high, so a large birefringence may be half the real one, and a small one many times too small or of the wrong sign.", "The onsets share the error of HSE06's gap. We have no test on such magnets, and in our tests on 44 magnetic insulators of 3d metals HSE06 missed the measured gap by 0.7 eV on average.", "Coordinates of k are in the reciprocal axes of the conventional cell.", "The remaining notes are on the crystal's structure and ground state.", "Without a U, the gap in r²SCAN+rVV10 of a compound with moments on an open d shell can be several times too narrow.", "r²SCAN+rVV10 can choose the wrong magnetic order, or give one to a crystal that really has none."], "caution": "The crystal's structure or ground state is in some doubt; see the notes after the results.", "values": {"refractive_index_at_long_wavelengths": 2.24, "electronic_permittivity": 5.04, "refractive_index_at_589_nm": 2.7, "refractive_index_at_589_nm_by_polarisation": {"across c": 2.99, "along c": 2.01}, "birefringence_at_long_wavelengths": 0.462, "birefringence_at_589_nm": 0.98, "abbe_number": null, "onset_of_direct_absorption_at_1_per_μm_eV": 1.79, "onset_above_band_gap_eV": 1.05, "onset_of_direct_absorption_at_10_per_μm_eV": 2.23, "direct_absorption_at_589_nm_per_μm": 5.9, "efficiency_of_an_ideal_solar_cell_0.5_μm_thick_by_direct_absorption_percent": 7.8}, "structure": {"cell": {"a": 3.696, "c": 19.322}, "sites": [["Y", "3a", 0, 0, 0], ["Cl", "3a", 0, 0, 0.2441], ["Cl", "3a", 0, 0, 0.4225]], "relaxed_in": "r²SCAN+rVV10", "starting_structure": "a calculated one from the Alexandria database"}, "ground_state": {"method": "r²SCAN+rVV10", "program": "dft", "energy_above_hull_meV_per_atom": 33, "magnetic_order": "ferromagnetic", "kind_of_order_is_decided_in_this_method": false}, "notes_on_the_results": {"notes": ["Every transition is moved up by 0.31 eV, which makes the least direct gap 1.78 eV, as in HSE06. The band gap in HSE06 is 0.74 eV, and without a phonon or the flip of a spin nothing is absorbed between the two.", "The transition across r²SCAN+rVV10's least direct gap, at the zone-boundary point k = (0, 0, 1.5), is allowed: its Kane energy 2|p|²/m is 2.92 eV, as a mean over polarisations (4.4 across c and 0.00 along c). That is summed over the 2 transitions within about 0.03 eV of the lowest.", "Some polarisation reaches 1 per μm at 1.78 eV, and at 2.24 eV all of them do, a spread of 0.46 eV. By axis, it is first reached at 1.78 eV across c and 2.24 eV along c.", "Up to 9 eV, the mean ε₂, smoothed by 0.1 eV, has peaks of 7.1 at 3.2 eV and 1.5 at 6.0 eV.", "Light of 589 nm lies above the direct gap, so the index there is the real part of a complex one, which we haven't tested and which can change fast with the wavelength. The mean index doesn't rise from 656 nm to 486, where it is 2.64 and 2.44, so it has no Abbe number.", "Sunlight (AM1.5G) offers 58.4 mA/cm² above the band gap of 0.74 eV, of which a film 500 nm thick on a mirror, with no reflection at its front, absorbs 19.7 by direct transitions. With only the radiative loss of a perfect absorber with that gap, a film's efficiency would be 7.8%.", "The remaining notes are on the crystal's structure and ground state.", "The magnetic order is undecided, since the lowest states are too close to rank with confidence.", "The gap depends on the order: in r²SCAN+rVV10 and on the same k-points, another state, with opposed spins and no net moment, has a gap that is 0.31 eV wider."]}, "run_times": {"this_property": ["HSE06 single point with band energies (3 atoms, 108 k-points, bands at 2 k-points, spin-polarised): 12 s on 16 vCPUs (Intel Xeon).", "r²SCAN+rVV10 single point with independent-particle optics (3 atoms, 512 k-points, 33 bands, k·p interpolation between the k-points, spin-polarised): 19 s on 4 vCPUs (AMD EPYC).", "r²SCAN+rVV10 single point with independent-particle optics (3 atoms, 512 k-points, 1 k-point for the optics, 11 empty bands, spin-polarised): 27 s on 4 vCPUs (AMD EPYC).", "Together these used 6.3 vCPU-minutes."]}}